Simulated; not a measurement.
{"formula": "BaPbCu2F8", "space_group": "I422", "property": "refractive index and optical absorption", "method": {"name": "r²SCAN by independent particles, moved to HSE06's gap, without excitons, local fields, phonons or spin–orbit coupling", "program": "dft", "known_error": "We have no test on magnets, and in our tests on 54 other crystals with direct gaps over 1.2 eV, it missed the refractive index measured below the gap by 3% on average."}, "notes": ["Spin–orbit coupling, which is left out, narrows the band gap by an estimated 0.05 eV, and may move the onsets by as much.", "The onsets share the error of HSE06's gap. In our tests on 44 magnetic insulators of 3d metals, HSE06 missed the measured gap, mostly an edge of absorption, by 0.7 eV on average, and was usually too wide.", "The remaining notes are on the crystal's structure and ground state.", "r²SCAN can choose the wrong magnetic order, or give one to a crystal that really has none."], "caution": "Some of these results are doubtful; see the notes after them.", "structure": {"cell": {"a": 5.857, "c": 10.842}, "sites": [["Ba", "2a", 0, 0, 0], ["Pb", "2b", 0, 0, 0.5], ["Cu", "4d", 0, 0.5, 0.25], ["F", "16k", 0.1555, 0.3285, 0.3711]], "relaxed_in": "r²SCAN", "starting_structure": "a calculated one, made by putting other elements into a structure from the Materials Project or the Crystallography Open Database and relaxing it with the learned potential PET-OMat"}, "values": {"refractive_index_at_long_wavelengths": 1.58, "electronic_permittivity": 2.5, "refractive_index_at_589_nm": 1.6, "refractive_index_at_589_nm_by_polarisation": {"across c": 1.59, "along c": 1.61}, "birefringence_at_long_wavelengths": 0.022, "birefringence_at_589_nm": 0.025, "abbe_number": 53, "onset_of_direct_absorption_at_1_per_μm_eV": 4.86, "onset_above_band_gap_eV": 0.05, "onset_of_direct_absorption_at_10_per_μm_eV": 4.88, "direct_absorption_at_589_nm_per_μm": 0, "efficiency_of_an_ideal_solar_cell_0.5_μm_thick_by_direct_absorption_percent": 0.0}, "ground_state": {"method": "r²SCAN", "program": "dft", "energy_above_hull_meV_per_atom": 14, "magnetic_order": "antiferromagnetic"}, "notes_on_the_results": {"notes": ["Every transition is moved up by 2.45 eV, which makes the least direct gap 4.86 eV, as in HSE06. The band gap in HSE06 is 4.82 eV, and without phonons nothing is absorbed between the two.", "The transition across r²SCAN's least direct gap is weak: its Kane energy 2|p|²/m is 0.04 eV, as a mean over polarisations (0.02 across c and 0.08 along c). That is summed over the 2 transitions within about 0.03 eV of the lowest. No transition at that point up to 3.0 eV higher has a mean Kane energy of 1 eV. But absorption is strong just above that gap, so the transition across the least direct gap doesn't describe the edge.", "Up to 12 eV, the mean ε₂, smoothed by 0.1 eV, has 6 peaks, of which the lowest in energy and the most prominent are 0.41 at 5.8 eV, 0.91 at 7.2 eV, 2.3 at 8.5 eV and 2.3 at 10.7 eV.", "The shift exceeds the gap that it corrects, so the strength of the absorption near the edge is uncertain. Where that absorption is strong, the index is uncertain too, even at long wavelengths. In a magnet one shift for all transitions is crude, and those within an ion's own shell, which colour many such crystals, are missing. If p, d or f levels of Pb form a band edge, spin–orbit coupling mixes them, which can brighten a weak or forbidden transition, though not one that parity forbids.", "The remaining notes are on the crystal's structure and ground state.", "Without a U, the gap in r²SCAN of a compound with moments on an open d shell can be several times too narrow."]}, "run_times": {"this_property": ["HSE06 single point with band energies (24 atoms, 18 k-points, bands at 5 k-points, spin-polarised): 78 s on 16 vCPUs (Intel Xeon).", "r²SCAN single point with independent-particle optics (24 atoms, 100 k-points, 50-point k-mesh for the optics, 205 bands, k·p interpolation between the k-points, spin-polarised): 1.7 min on 16 vCPUs (Intel Xeon).", "r²SCAN single point with independent-particle optics (24 atoms, 100 k-points, 1 k-point for the optics, 46 empty bands, spin-polarised): 86 s on 16 vCPUs (Intel Xeon).", "Together these used 71 vCPU-minutes."]}}